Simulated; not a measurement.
{"formula": "GaF3", "space_group": "R-3c", "property": "relaxed structure and ground state", "method": {"name": "HSEsol", "program": "dft", "in_general": "The crystal is relaxed with density functional theory in a plane-wave PAW code, using HSEsol, a hybrid of PBEsol with a quarter of exact exchange at short range, with spin. DFT starts from a learned potential's guess (PET-MAD or PET-OMat) where that lies near the starting structure, and from the starting structure too where the guess goes far. A few collinear magnetic orders are tried wherever a moment survives, and the relaxation keeps the starting symmetry unless such an order lowers it. All this is at 0 K, for perfectly ordered crystals, without zero-point energy, spin–orbit coupling, a Hubbard U or long-range dispersion forces. Here r²SCAN relaxes each crystal first and searches its magnetic orders. HSEsol then relaxes it again on a coarser k-mesh, and its energy is corrected to the usual mesh by the change that r²SCAN shows between the two. In HSE06, where we tested it, that leaves an error of about 2 meV per atom in an insulator, and up to 20 in a metal. Where both functionals give a crystal no moments and a gap of over 0.15 eV, and r²SCAN shows that the coarser mesh displaces its structure, that is corrected in the same way.", "caveats": ["HSEsol keeps HSE06's screening length, which HSE06's authors chose partly by its agreement with 13 solids' measured band gaps, and this crystal may have been among them."]}, "values": {"volume_Å3_per_atom": 11.67, "density_g_per_cm3": 4.51, "formation_energy_eV_per_atom": -2.823, "band_gap_eV": 7.76, "least_direct_gap_eV": 7.76, "magnetic_order": "none"}, "structure": {"cell": {"a": 4.991, "c": 12.984}, "sites": [["Ga", "6b", 0, 0, 0], ["F", "18e", 0.3949, 0, 0.25]], "relaxed_in": "HSEsol", "starting_structure": "a measured one from the Crystallography Open Database", "before_relaxation": {"space_group": "R-3c", "cell": {"a": 5.012, "c": 12.99}, "sites": [["Ga", "6b", 0, 0, 0], ["F", "18e", 0.3924, 0, 0.25]]}}, "measured": ["Measured at an unlisted temperature: a = 5.012 Å and c = 12.990 Å (Zeitschrift für Kristallographie - New Crystal Structures 216, 18, 2001; COD 8100893). The relaxed volume is 0.9% smaller. In the measured cell, the relaxed fractional coordinates put every atom within 0.02 Å of its measured place."], "notes_on_the_results": {"notes": ["Relaxed GaF₃: space group R-3c, 8 atoms in the primitive cell, 11.67 Å³ per atom, 4.51 g/cm³", "Neighbours: Ga has 6 F at 1.88 Å [GaF₆ octahedron]. F has 2 Ga at 1.88 Å (148° apart). The shortest Ga–Ga distance is 3.60 Å.", "Formation energy: −2.823 eV per atom, from α-Ga (space group Cmce) and F₂ molecules.", "Magnetism: no moments.", "r²SCAN had relaxed the crystal to 11.53 Å³ per atom.", "Band gap (HSEsol): 7.76 eV, direct, at Γ. On this structure r²SCAN's gap is 6.35 eV, and direct."]}, "run_times": {"this_calculation": ["r²SCAN single point, 4 runs (8 atoms): from 3 s (50 k-points) to 6 s (432 k-points) on 4 vCPUs, summing to 21 s.", "r²SCAN relaxation (8 atoms, 100 k-points, 6 steps): 7 s on 4 vCPUs (AMD EPYC).", "HSEsol relaxation (8 atoms, 50 k-points, 6 steps): 34 s on 16 vCPUs (AMD EPYC).", "r²SCAN single point with band energies, 2 runs (8 atoms, 100 k-points): 2 s (bands at 3 k-points) and 10 s (bands at 101 k-points) on 4 vCPUs.", "HSEsol single point with band energies (8 atoms, 4×4×4 k-mesh, bands at 1 k-point): 7 s on 16 vCPUs (AMD EPYC).", "Together these used 14 vCPU-minutes."]}}